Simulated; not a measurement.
{"material": "amorphous Zn₀.₆Ti₀.₄O₁.₄ on Si", "family": "amorphous insulators on silicon, germanium and other cubic channels", "design": {"channel": "Si", "host": "Zn", "guest": "Ti", "share": 0.4, "nitrogen": 0}, "what": "one cell of amorphous Zn₀.₆Ti₀.₄O₁.₄", "formula": "Ti20Zn30O70", "method": "Quenched from the melt with the learned potential PET-MAD, which also gave the vibrations, and relaxed with its cell in r²SCAN (our DFT code). The gap with vibrations is from one snapshot, so its difference from the gap at rest is noisy. A gap is at Γ. It passes over one filled level for every 20 anions, and up to as many empty ones that are spread over fewer than ten atoms. The optical permittivity is from r²SCAN in VASP.", "check_against_measurements": {"summary": "This method failed its check, against internal photoemission from one group on 12 channels and photoemission from seven groups on silicon. Between channels, a change in the insulator's conduction edge over the channel's valence edge was 0.68 eV off (root mean square), where 0.5 was allowed and predicting no change gives 0.70. A change of insulator was 0.69 eV off for electrons, against 0.64, and 0.87 for holes, against 0.92. Without silica, both were about twice as far off as predicting no change. Against internal photoemission, the conduction edges of insulators other than silica lay 0.5 eV too low on silicon, on average, and 0.5 eV too high on germanium. Barriers for holes were 0.7 eV too high on average, and Al₂O₃'s and HfO₂'s on silicon 0.9 to 2.3 eV too high. Nine of the alloy channels weren't compared, SiGe among them. The channel's gap, which the barrier for electrons subtracts, is unchecked, as are the density, the permittivity and the bonds.", "properties": {}}, "caveats": ["By our own rule, a cell is partly crystallised if its cations' strongest Bragg peak is over half a perfect crystal's. Glassy ones have 0.15 to 0.4 of it, and some lie between.", "The hybrid's gaps of these glasses can miss those of real films by about 2 eV either way. Silica's is 9.9 eV against a measured 8.9 (Afanas'ev and Stesmans, 2000)."], "quench_ps": 15.0, "partly_crystallised": false, "density_g_cm3": 4.357, "optical_permittivity_zz": 4.193, "gap_ev": {"r2scan": 2.988, "hse06": 4.224, "dielectric_dependent_pbe0": 4.869, "dielectric_dependent_pbe0_with_vibrations": 4.489}, "cations": {"Ti": {"anions_around": 5.2, "median_bond_angstrom": 1.905}, "Zn": {"anions_around": 4.1, "median_bond_angstrom": 1.986}}, "largest_force_left_ev_angstrom": 0.043, "structure_from_learned_potential": {"lattice_angstrom": [[11.576, 0.0, 0.0], [0.0, 11.576, 0.0], [0.0, 0.0, 11.576]], "sites_fractional": [["O", 0.4294, 0.9648, 0.7663], ["O", 0.5002, 0.8694, 0.0606], ["O", 0.4426, 0.5718, 0.5486], ["O", 0.0058, 0.0537, 0.2142], ["O", 0.3073, 0.2796, 0.3914], ["O", 0.1581, 0.4595, 0.1696], ["O", 0.225, 0.2339, 0.1827], ["Zn", 0.6831, 0.7135, 0.8511], ["Zn", 0.6032, 0.987, 0.741], ["Zn", 0.8698, 0.8796, 0.8521], ["O", 0.1488, 0.8118, 0.7324], ["O", 0.2725, 0.3836, 0.6113], ["O", 0.4483, 0.6066, 0.103], ["O", 0.3649, 0.2199, 0.7516], ["Zn", 0.623, 0.9238, 0.4647], ["O", 0.3891, 0.7245, 0.6996], ["Zn", 0.6246, 0.9463, 0.9829], ["Ti", 0.3053, 0.8721, 0.4562], ["Zn", 0.0702, 0.9685, 0.7586], ["Zn", 0.8143, 0.3765, 0.1783], ["O", 0.0331, 0.331, 0.5772], ["Zn", 0.2982, 0.5616, 0.6404], ["Zn", 0.6498, 0.2044, 0.5062], ["Ti", 0.5336, 0.6995, 0.5649], ["Zn", 0.5306, 0.4516, 0.1388], ["Zn", 0.7138, 0.4221, 0.6012], ["Ti", 0.3192, 0.8458, 0.7552], ["O", 0.6845, 0.4587, 0.0836], ["O", 0.3182, 0.7581, 0.1586], ["Ti", 0.1735, 0.3082, 0.5117], ["Ti", 0.4118, 0.6544, 0.2541], ["Ti", 0.9472, 0.5963, 0.8694], ["O", 0.7026, 0.8778, 0.8481], ["O", 0.0614, 0.5642, 0.7412], ["Zn", 0.9586, 0.4419, 0.668], ["Zn", 0.4039, 0.1375, 0.3872], ["Ti", 0.1669, 0.1575, 0.9098], ["O", 0.5189, 0.6792, 0.9096], ["O", 0.1757, 0.6344, 0.5557], ["O", 0.2945, 0.7928, 0.9147], ["Zn", 0.9881, 0.7663, 0.3876], ["O", 0.0899, 0.6605, 0.3034], ["Ti", 0.0655, 0.2009, 0.1948], ["O", 0.0251, 0.9108, 0.9145], ["O", 0.4296, 0.1292, 0.5583], ["Ti", 0.1959, 0.5953, 0.4034], ["O", 0.55, 0.5335, 0.2911], ["O", 0.8887, 0.8726, 0.312], ["O", 0.9604, 0.7198, 0.5405], ["Zn", 0.4325, 0.2954, 0.6143], ["Ti", 0.6339, 0.1468, 0.2278], ["O", 0.9738, 0.2902, 0.0919], ["Ti", 0.4126, 0.7476, 0.0225], ["Ti", 0.3073, 0.0894, 0.6465], ["O", 0.653, 0.9689, 0.3064], ["O", 0.512, 0.7651, 0.2931], ["O", 0.8807, 0.5255, 0.1924], ["O", 0.936, 0.4307, 0.8562], ["Zn", 0.7091, 0.4376, 0.9202], ["O", 0.6896, 0.0379, 0.1093], ["O", 0.5895, 0.4594, 0.8116], ["Ti", 0.824, 0.9915, 0.5865], ["Zn", 0.0334, 0.5651, 0.1604], ["O", 0.099, 0.8417, 0.1177], ["O", 0.1809, 0.3245, 0.9112], ["O", 0.727, 0.7472, 0.1838], ["O", 0.9121, 0.9777, 0.714], ["Zn", 0.5159, 0.4682, 0.4342], ["Ti", 0.055, 0.7017, 0.6651], ["O", 0.4426, 0.0842, 0.2019], ["O", 0.4857, 0.8427, 0.5174], ["O", 0.5557, 0.2401, 0.1036], ["O", 0.6123, 0.6728, 0.7006], ["O", 0.3055, 0.7251, 0.3846], ["Zn", 0.7707, 0.608, 0.0992], ["O", 0.5652, 0.3614, 0.5493], ["O", 0.8203, 0.5308, 0.6499], ["Ti", 0.3924, 0.203, 0.1195], ["O", 0.045, 0.2414, 0.3435], ["Zn", 0.1315, 0.7759, 0.9578], ["O", 0.7869, 0.288, 0.534], ["O", 0.35, 0.5135, 0.7951], ["Zn", 0.2802, 0.364, 0.786], ["O", 0.7575, 0.2357, 0.2351], ["O", 0.3632, 0.9724, 0.3632], ["O", 0.7907, 0.6098, 0.9268], ["Zn", 0.9252, 0.241, 0.4657], ["O", 0.0401, 0.6335, 0.9887], ["Zn", 0.2338, 0.3948, 0.044], ["O", 0.3793, 0.3725, 0.1468], ["O", 0.1126, 0.0945, 0.0385], ["Ti", 0.0135, 0.9595, 0.0729], ["O", 0.7827, 0.28, 0.9326], ["Zn", 0.6743, 0.1775, 0.9956], ["O", 0.1941, 0.1557, 0.5649], ["O", 0.5659, 0.183, 0.3675], ["O", 0.0131, 0.1832, 0.8549], ["O", 0.928, 0.7301, 0.7784], ["O", 0.3337, 0.158, 0.9826], ["O", 0.5962, 0.0862, 0.8808], ["O", 0.7637, 0.853, 0.5484], ["Zn", 0.4375, 0.1145, 0.8623], ["Ti", 0.7755, 0.8959, 0.2071], ["Zn", 0.1878, 0.8099, 0.2497], ["Ti", 0.9386, 0.2939, 0.9338], ["O", 0.2083, 0.0534, 0.7946], ["Ti", 0.2577, 0.3825, 0.2781], ["O", 0.8629, 0.9096, 0.0718], ["O", 0.1531, 0.4399, 0.4023], ["Zn", 0.013, 0.9974, 0.3709], ["O", 0.1397, 0.8863, 0.3951], ["O", 0.9125, 0.0662, 0.4804], ["Zn", 0.4888, 0.9215, 0.232], ["Zn", 0.6539, 0.6693, 0.3112], ["Ti", 0.4967, 0.5785, 0.7907], ["O", 0.6718, 0.0536, 0.6002], ["O", 0.6594, 0.6526, 0.475], ["Zn", 0.7956, 0.6825, 0.5786], ["O", 0.3297, 0.524, 0.3252], ["O", 0.2793, 0.9302, 0.6043]]}, "structure_after_r2scan": {"lattice_angstrom": [[11.481, 0.19, -0.074], [0.19, 11.483, 0.025], [-0.074, 0.025, 11.679]], "sites_fractional": [["O", 0.4316, 0.9581, 0.7682], ["O", 0.5012, 0.8666, 0.062], ["O", 0.4484, 0.5738, 0.5414], ["O", 0.0077, 0.0566, 0.2126], ["O", 0.303, 0.2765, 0.3915], ["O", 0.1433, 0.4512, 0.1713], ["O", 0.2232, 0.2302, 0.1857], ["Zn", 0.6861, 0.7166, 0.8446], ["Zn", 0.6051, 0.9913, 0.7433], ["Zn", 0.8721, 0.881, 0.8517], ["O", 0.1508, 0.8103, 0.7301], ["O", 0.2744, 0.385, 0.6111], ["O", 0.4602, 0.6031, 0.1019], ["O", 0.3621, 0.216, 0.751], ["Zn", 0.6228, 0.928, 0.4651], ["O", 0.3919, 0.7191, 0.6985], ["Zn", 0.6237, 0.9467, 0.9852], ["Ti", 0.3032, 0.873, 0.455], ["Zn", 0.0707, 0.9677, 0.7603], ["Zn", 0.8152, 0.3769, 0.1786], ["O", 0.0335, 0.3375, 0.5727], ["Zn", 0.3074, 0.5599, 0.6362], ["Zn", 0.6554, 0.2111, 0.5082], ["Ti", 0.5385, 0.7009, 0.5568], ["Zn", 0.5347, 0.4373, 0.1388], ["Zn", 0.7057, 0.4186, 0.6353], ["Ti", 0.3201, 0.8427, 0.7551], ["O", 0.6869, 0.4568, 0.0752], ["O", 0.318, 0.7499, 0.1545], ["Ti", 0.1755, 0.313, 0.5111], ["Ti", 0.4167, 0.6481, 0.2506], ["Ti", 0.9515, 0.5962, 0.8714], ["O", 0.7044, 0.8803, 0.8508], ["O", 0.0665, 0.5583, 0.7452], ["Zn", 0.9579, 0.4428, 0.6694], ["Zn", 0.405, 0.1337, 0.3888], ["Ti", 0.1659, 0.1584, 0.908], ["O", 0.5248, 0.6736, 0.9059], ["O", 0.1793, 0.6339, 0.556], ["O", 0.2965, 0.7884, 0.9136], ["Zn", 0.989, 0.7702, 0.3938], ["O", 0.0892, 0.6634, 0.3039], ["Ti", 0.0602, 0.2054, 0.1946], ["O", 0.0272, 0.9116, 0.9155], ["O", 0.4257, 0.1241, 0.5583], ["Ti", 0.1984, 0.5978, 0.4035], ["O", 0.5553, 0.525, 0.2899], ["O", 0.8892, 0.8757, 0.3108], ["O", 0.9625, 0.716, 0.5427], ["Zn", 0.432, 0.289, 0.6148], ["Ti", 0.6323, 0.1488, 0.2329], ["O", 0.9599, 0.2912, 0.0898], ["Ti", 0.4167, 0.7436, 0.0231], ["Ti", 0.3038, 0.0879, 0.646], ["O", 0.6517, 0.9695, 0.307], ["O", 0.5123, 0.7606, 0.2923], ["O", 0.8725, 0.5304, 0.2007], ["O", 0.9312, 0.4305, 0.8601], ["Zn", 0.7125, 0.4427, 0.9141], ["O", 0.6851, 0.0408, 0.1118], ["O", 0.6098, 0.4621, 0.7863], ["Ti", 0.8235, 0.9936, 0.5857], ["Zn", 0.0246, 0.5708, 0.167], ["O", 0.1022, 0.8424, 0.1183], ["O", 0.1843, 0.3256, 0.9098], ["O", 0.7264, 0.7502, 0.1813], ["O", 0.9115, 0.977, 0.7131], ["Zn", 0.5302, 0.4647, 0.4355], ["Ti", 0.0583, 0.6977, 0.6676], ["O", 0.4476, 0.0866, 0.2058], ["O", 0.4865, 0.8464, 0.5138], ["O", 0.5514, 0.2483, 0.1094], ["O", 0.6155, 0.6815, 0.6949], ["O", 0.3069, 0.7262, 0.3829], ["Zn", 0.7654, 0.609, 0.0948], ["O", 0.5627, 0.3588, 0.5562], ["O", 0.8191, 0.534, 0.6563], ["Ti", 0.3851, 0.2023, 0.1217], ["O", 0.0333, 0.2475, 0.3387], ["Zn", 0.1353, 0.7731, 0.9636], ["O", 0.7891, 0.2894, 0.5558], ["O", 0.3627, 0.5087, 0.7905], ["Zn", 0.2797, 0.3661, 0.785], ["O", 0.7537, 0.2389, 0.2403], ["O", 0.3572, 0.9715, 0.3585], ["O", 0.7942, 0.6142, 0.9277], ["Zn", 0.9239, 0.2458, 0.4731], ["O", 0.0442, 0.6312, 0.9919], ["Zn", 0.2235, 0.399, 0.0436], ["O", 0.3709, 0.3736, 0.1454], ["O", 0.1078, 0.0991, 0.0352], ["Ti", 0.0137, 0.9624, 0.0723], ["O", 0.7738, 0.2733, 0.9213], ["Zn", 0.6662, 0.1819, 0.9983], ["O", 0.1902, 0.1578, 0.5636], ["O", 0.5667, 0.1841, 0.3733], ["O", 0.013, 0.1865, 0.849], ["O", 0.9324, 0.7301, 0.7802], ["O", 0.3314, 0.1509, 0.9864], ["O", 0.5917, 0.0873, 0.8846], ["O", 0.7668, 0.8548, 0.5444], ["Zn", 0.4296, 0.1058, 0.8639], ["Ti", 0.7745, 0.8983, 0.2058], ["Zn", 0.1906, 0.8104, 0.2513], ["Ti", 0.9288, 0.2901, 0.9313], ["O", 0.2089, 0.0514, 0.7944], ["Ti", 0.2534, 0.3814, 0.2771], ["O", 0.8634, 0.915, 0.0726], ["O", 0.1526, 0.4432, 0.4008], ["Zn", 0.0065, 0.0014, 0.368], ["O", 0.1369, 0.8875, 0.3961], ["O", 0.9086, 0.0702, 0.4797], ["Zn", 0.4904, 0.9193, 0.232], ["Zn", 0.6601, 0.6636, 0.3062], ["Ti", 0.5024, 0.5826, 0.7829], ["O", 0.6696, 0.0553, 0.6028], ["O", 0.6646, 0.6515, 0.4694], ["Zn", 0.7977, 0.681, 0.5771], ["O", 0.3268, 0.5236, 0.3191], ["O", 0.2801, 0.9287, 0.6037]]}, "run_times": ["r²SCAN and HSE06 on the channel's crystal in our DFT code (8 atoms): 26 s on 16 vCPUs (Intel Xeon).", "melt, quench and vibrations of the glass with PET-MAD, 6 runs (120 atoms): 2,623 to 2,769 s each on 4 vCPUs (AMD EPYC).", "r²SCAN relaxation of the glass in our DFT code, 6 runs (120 atoms): 228 to 1,535 s each on 16 vCPUs (AMD EPYC, Intel Xeon).", "levels of the glass in our DFT code, once with HSE06 and twice with dielectric-dependent PBE0, 6 runs (120 atoms): 412 to 1,030 s each on 16 vCPUs (AMD EPYC, Intel Xeon).", "melt and quench of the insulator on the channel with PET-MAD, 10 runs (236 atoms): 575 to 1,699 s each on 16 vCPUs (AMD EPYC, Intel Xeon).", "r²SCAN relaxation of the stack in our DFT code, 10 runs (236 atoms): 108 to 435 s each on 16 vCPUs (AMD EPYC, Intel Xeon)."]}